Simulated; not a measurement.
{"material": "amorphous Zn₅₈In₁₈W₁₃Zr₁₁ oxide", "family": "amorphous oxide semiconductors", "design": {"base": "Zn", "second": "W", "second_percent": 13, "third": "In", "third_percent": 18, "fourth": "Zr", "fourth_percent": 11}, "nominal_atomic_percent": {"In": 7.32, "O": 59.35, "W": 5.28, "Zn": 23.58, "Zr": 4.47}, "method": "One cell of this glass, which learned potentials quenched from the melt and DFT then relaxed. One cell's values scatter about the glass's. Springs kept the hot anions from pairing. So fast a quench leaves more disorder than a real glass has, and the composition may really crystallise or unmix. VASP then calculated the cells in r²SCAN+rVV10 at one k-point, without spin. A cell counts as relaxed if no force is over 0.15 eV/Å. A learned potential proposes how the ions follow a strain or a field, and directions in which it slides are pinned. That can leave one cell's modulus a fifth too high. The moduli are Voigt's averages, an upper bound. Neighbours are counted within 1.32 times the cation's usual distance to its three nearest anions, and their means are over the cations. The mean bond length averages each kind of bond's median. The formation energy is from the elements' crystals and molecules, whose runs had their own cutoff and k-meshes, with no correction. The electrons' responses are plain r²SCAN's. ε∞ is from our DFT code, by perturbation theory on a 3×3×3 mesh, with the cells as VASP had relaxed them. The ions' part of κ is VASP's, with Born charges from a finite field at one k-point. The spectrum is VASP's, of independent electrons on a 3×3×3 mesh, with the empty bands raised by HSE06's shift. Tauc's line is fitted where α is 30,000 to 200,000 per cm, and no gap is given where it ends well below the cells' lowest transitions. The index is at 633 nm, from our DFT code's ε∞, with that spectrum's dispersion.", "check_against_measurements": {"summary": "Against measurements on dense films and bulk glasses of oxides and oxynitrides, this method's mean error, and its root-mean-square error in a change, were: density 1% low and 5% (45 cases); Young's modulus 18% low and 21% (29 cases); index 1% high and 3% (34 cases); dielectric constant κ 3% low and 37% (76 cases); Tauc gap 13% low and 23% (31 cases, and 1 with no value). Over amorphous materials of all sorts, they were 1% high and 2% for 50 bond lengths, and 1% high and 13% for 53 coordination numbers. No formation energy or thermal conductivity was compared. Those cases had ε∞ from VASP's finite field at one k-point, so the index and κ with our DFT code's ε∞ haven't been compared with measurements.", "properties": {"density": {"bar": "met", "least_change_taken_as_resolved": "12%"}, "Young's modulus": {"bar": "missed, with an error in a change of 21% (23% among films), against a bar of 11% and 64% for predicting no change", "least_change_taken_as_resolved": "26%"}, "refractive index": {"bar": "missed, with an error in a change of 4.1% among films, against a bar of 3.5% and 19% for predicting no change", "least_change_taken_as_resolved": "7%"}, "dielectric constant κ": {"bar": "missed, with an error in a change of 37% (45% among films), against a bar of 15% and 90% for predicting no change", "least_change_taken_as_resolved": "57%"}, "mean bond length": {"bar": "missed, with an error in a change of 2.7% among films, against a bar of 2% and 22% for predicting no change", "least_change_taken_as_resolved": "4%"}, "mean coordination number": {"bar": "missed, with an error in a change of 13% (15% among films), against a bar of 10% and 69% for predicting no change", "least_change_taken_as_resolved": "17%"}}}, "atoms_in_the_cell": {"In": 8, "O": 61, "W": 5, "Zn": 24, "Zr": 5}, "density_g_per_cm3": 6.109, "youngs_modulus_gpa": 89.004, "mean_coordination": 4.81, "mean_bond_length_angstrom": 2.027, "formation_energy_ev_per_atom": -2.034, "static_dielectric_constant": 15.844, "refractive_index": 2.104, "bulk_modulus_gpa": 79.042, "shear_modulus_gpa": 33.911, "electronic_dielectric_constant": 4.228, "hse06_gap_between_levels_at_gamma_ev": 3.318, "failures": [], "structure_from_the_learned_potential": {"cubic_cell_side_angstrom": 10.995, "positions_angstrom": {"In": [[7.653, 1.133, 4.507], [9.026, 4.305, 9.496], [7.546, 8.996, 5.974], [10.76, 0.863, 2.097], [9.242, 6.83, 7.167], [4.407, 0.302, 10.144], [1.362, 4.043, 7.105], [7.929, 0.79, 8.573]], "O": [[6.842, 10.252, 7.581], [0.881, 10.201, 2.962], [1.239, 6.973, 3.158], [0.565, 10.937, 7.022], [2.474, 10.745, 9.176], [7.946, 6.865, 5.44], [3.305, 9.861, 0.667], [0.106, 2.945, 2.548], [1.31, 2.402, 8.396], [9.8, 6.321, 9.235], [8.683, 1.163, 6.467], [1.792, 4.821, 5.075], [5.182, 9.389, 9.78], [10.038, 5.129, 3.304], [1.832, 0.97, 5.123], [0.851, 8.369, 8.593], [8.022, 3.321, 4.989], [8.24, 8.481, 10.917], [1.473, 5.464, 8.593], [6.697, 0.723, 10.304], [0.697, 0.86, 0.276], [9.502, 8.88, 6.653], [8.507, 4.044, 1.459], [5.262, 4.169, 1.407], [9.717, 10.913, 9.327], [0.931, 8.728, 5.196], [4.149, 2.079, 0.237], [0.321, 8.663, 0.287], [9.046, 10.976, 1.359], [3.77, 5.879, 2.964], [7.404, 5.172, 10.295], [5.534, 1.349, 5.494], [10.994, 6.305, 6.038], [6.872, 5.636, 3.03], [10.476, 3.446, 10.884], [9.385, 8.163, 3.029], [8.714, 4.734, 7.336], [3.082, 1.414, 2.522], [7.217, 7.179, 8.034], [3.473, 10.19, 6.745], [2.391, 4.024, 1.387], [5.316, 6.851, 0.622], [6.819, 1.879, 2.736], [5.573, 8.195, 6.138], [4.571, 4.333, 9.021], [9.373, 2.504, 8.566], [9.836, 0.748, 4.072], [0.038, 5.825, 0.886], [7.004, 2.75, 7.612], [5.45, 7.973, 3.201], [7.281, 10.111, 4.25], [2.997, 7.117, 5.553], [3.848, 7.562, 8.64], [2.52, 6.735, 10.918], [3.234, 2.705, 6.371], [4.411, 1.373, 8.272], [3.917, 10.354, 4.001], [10.615, 3.241, 6.06], [4.193, 3.276, 3.619], [6.498, 10.11, 1.616], [5.123, 4.812, 6.131]], "W": [[3.759, 2.983, 1.724], [1.3, 7.002, 4.99], [8.808, 3.047, 6.576], [5.374, 6.445, 2.363], [10.252, 4.281, 1.541]], "Zn": [[9.664, 9.774, 10.881], [5.584, 9.982, 3.213], [3.737, 4.843, 4.812], [2.656, 8.992, 8.141], [3.913, 8.17, 10.711], [5.25, 0.066, 6.986], [0.179, 3.925, 4.325], [0.065, 8.443, 2.214], [3.971, 8.881, 5.378], [1.529, 10.197, 10.803], [8.194, 9.46, 2.414], [10.933, 1.704, 9.688], [6.982, 3.733, 2.681], [7.83, 6.992, 9.888], [6.274, 6.314, 6.332], [2.095, 6.0, 1.641], [3.322, 5.792, 9.027], [8.764, 6.515, 3.764], [6.763, 9.605, 10.761], [10.5, 9.706, 8.059], [7.285, 0.922, 1.147], [5.674, 4.584, 10.534], [2.737, 10.379, 2.394], [5.623, 8.356, 8.16]], "Zr": [[3.734, 1.486, 4.573], [0.257, 10.731, 5.047], [5.08, 3.19, 7.424], [0.65, 6.934, 9.932], [2.299, 0.94, 7.46]]}}, "structure_relaxed_by_dft": {"cubic_cell_side_angstrom": 10.956, "positions_angstrom": {"In": [[7.596, 1.111, 4.484], [9.027, 4.285, 9.465], [7.518, 8.958, 5.912], [10.711, 0.86, 2.101], [9.229, 6.834, 7.148], [4.398, 0.314, 10.113], [1.33, 4.048, 7.089], [7.914, 0.793, 8.518]], "O": [[6.846, 10.221, 7.523], [0.849, 10.154, 2.98], [1.224, 6.965, 3.156], [0.539, 10.918, 7.029], [2.48, 10.708, 9.139], [7.94, 6.835, 5.432], [3.323, 9.841, 0.67], [0.113, 2.918, 2.545], [1.307, 2.406, 8.389], [9.766, 6.306, 9.217], [8.661, 1.165, 6.424], [1.791, 4.812, 5.054], [5.179, 9.375, 9.715], [10.021, 5.103, 3.309], [1.797, 0.954, 5.113], [0.842, 8.332, 8.551], [7.989, 3.336, 4.917], [8.219, 8.445, 10.919], [1.469, 5.428, 8.601], [6.68, 0.758, 10.232], [0.704, 0.827, 0.289], [9.488, 8.895, 6.573], [8.453, 4.04, 1.472], [5.233, 4.223, 1.448], [9.672, 10.873, 9.304], [0.946, 8.684, 5.224], [4.193, 2.079, 0.268], [0.326, 8.626, 0.287], [8.999, 10.953, 1.346], [3.746, 5.881, 2.955], [7.375, 5.121, 10.222], [5.512, 1.336, 5.47], [0.022, 6.261, 6.072], [6.869, 5.641, 3.048], [10.428, 3.398, 10.872], [9.327, 8.142, 3.017], [8.708, 4.729, 7.302], [3.033, 1.43, 2.526], [7.21, 7.163, 8.019], [3.44, 10.147, 6.694], [2.365, 4.013, 1.369], [5.333, 6.84, 0.59], [6.766, 1.881, 2.722], [5.56, 8.155, 6.111], [4.556, 4.293, 9.003], [9.354, 2.494, 8.513], [9.765, 0.732, 4.057], [0.018, 5.814, 0.876], [6.991, 2.762, 7.548], [5.441, 7.95, 3.16], [7.222, 10.06, 4.194], [3.02, 7.064, 5.541], [3.83, 7.518, 8.613], [2.527, 6.707, 10.896], [3.215, 2.693, 6.344], [4.404, 1.359, 8.233], [3.885, 10.313, 3.97], [10.577, 3.229, 6.034], [4.2, 3.263, 3.624], [6.454, 10.11, 1.556], [5.119, 4.791, 6.103]], "W": [[3.751, 2.997, 1.741], [1.312, 6.955, 4.993], [8.754, 3.052, 6.529], [5.364, 6.406, 2.332], [10.205, 4.271, 1.557]], "Zn": [[9.645, 9.744, 10.86], [5.523, 9.951, 3.13], [3.739, 4.858, 4.787], [2.644, 8.941, 8.082], [3.924, 8.148, 10.673], [5.223, 0.031, 6.955], [0.22, 3.861, 4.299], [0.057, 8.402, 2.216], [3.971, 8.838, 5.321], [1.537, 10.135, 10.749], [8.133, 9.433, 2.382], [10.905, 1.685, 9.669], [7.002, 3.731, 2.795], [7.793, 6.956, 9.892], [6.273, 6.275, 6.321], [2.082, 5.982, 1.658], [3.322, 5.754, 9.065], [8.718, 6.484, 3.73], [6.775, 9.603, 10.674], [10.45, 9.661, 8.047], [7.249, 0.967, 1.118], [5.658, 4.539, 10.526], [2.685, 10.356, 2.377], [5.597, 8.317, 8.122]], "Zr": [[3.696, 1.463, 4.555], [0.21, 10.66, 5.064], [5.05, 3.177, 7.392], [0.654, 6.904, 9.912], [2.273, 0.949, 7.433]]}}, "run_times": ["r²SCAN response to a field in our DFT code, 4 runs (97 to 103 atoms): 29 to 36 s each on one H100."]}